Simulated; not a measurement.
{"formula": "KEuAg2Te4", "space_group": "P4mm", "property": "Mössbauer parameters", "of": {"nucleus": "151Eu"}, "method": {"name": "r²SCAN+rVV10", "program": "dft", "known_error": "In our tests its isomer shifts missed 26 measured ones by 1.3 mm/s on average, of a range of 14."}, "notes": ["The parameters are for atoms at rest. Velocities are for the γ ray of 21.54 keV. The coupling is eQVzz, for the ground level's tabulated quadrupole moment Q of +903 mb (Stone, IAEA, INDC(NDS)-0833, 2021).", "The isomer shift is against EuF₃, from the density at the nucleus by a straight line that is fitted to the measured shifts of 26 sites. It spreads the shifts of Eu(II) about half as widely again as they are measured. For Eu(III) it has held only in oxides and a fluoride. Beside Cl and Br, r²SCAN left that ion partly divalent, and its shift 4 mm/s too low. We haven't compared this nucleus's calculated couplings with measured ones.", "Spin–orbit coupling is left out, which can move the gradients at and beside Eu and Te. In our tests it moved some heavy elements' by next to nothing, and Bi's in Bi₂Se₃ by over half.", "The gradients are those of the magnetic state, whose order, uneven filling of the orbitals or slight distortion can give a site a gradient or an asymmetry that the structure's symmetry forbids.", "In a metal, Eu that is really trivalent or of intermediate valence can come out too nearly divalent, with a shift that is several mm/s too low.", "The remaining notes are on the crystal's structure and ground state.", "r²SCAN puts Eu's filled 4f levels too high, which narrows the gap of a compound of divalent Eu or closes it, and its volume can be 5% too small."], "caution": "The crystal's structure or ground state is in some doubt; see the notes after the results.", "structure": {"cell": {"a": 4.458, "c": 11.588}, "sites": [["K", "1a", 0, 0, 0], ["Ag", "2c", 0.5, 0, 0.2739], ["Eu", "1b", 0.5, 0.5, 0.53], ["Te", "1a", 0, 0, 0.4416], ["Te", "1b", 0.5, 0.5, 0.1244], ["Te", "2c", 0.5, 0, 0.7484]], "relaxed_in": "r²SCAN+rVV10", "starting_structure": "a calculated one, made by putting other elements into a structure from the Materials Project or the Crystallography Open Database and relaxing it with the learned potential PET-OMat"}, "values": {"sites": {"Eu": {"isomer_shift_mm_per_s": -11.1, "quadrupole_coupling_mm_per_s": 3.21, "Vzz_1e21_V_per_m2": 2.55, "asymmetry": 0, "Vzz_axis": "along c"}}}, "ground_state": {"method": "r²SCAN+rVV10", "program": "dft", "energy_above_hull_meV_per_atom": 0, "magnetic_order": "ferromagnetic", "kind_of_order_is_decided_in_this_method": false}, "notes_on_the_results": {"notes": ["No hyperfine field is given, since in our tests at Eu and Gd its contact part was 3 to 8 times the whole measured field.", "The remaining notes are on the crystal's structure and ground state.", "The magnetic order is undecided, since the lowest states are too close to rank with confidence.", "r²SCAN+rVV10 can choose the wrong magnetic order in a metal."]}, "run_times": {"this_property": ["r²SCAN+rVV10 single point with electric field gradients, 2 runs (8 atoms, spin-polarised): 89 s (784 k-points) and 3.2 min (1,620 k-points) on 16 vCPUs (Intel Xeon)."]}}